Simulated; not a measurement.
{"formula": "GeSe", "space_group": "Pnma", "property": "point defect", "of": {"defect": "O on Se's site"}, "method": {"name": "HSE06 supercell at one k-point, with the atoms relaxed from where r²SCAN+rVV10 left them after a search in PBEsol, and corrected for its size, with r²SCAN+rVV10's changes of energy in a larger supercell of 96 atoms", "program": "VASP 6.6.1, with our DFT code for the band gap and the permittivities, and pydefect 0.10.1 for the correction", "known_error": "This sort of defect wasn't checked systematically, but donors' levels deeper than 0.1 eV were 0.3 eV from measured ones on average, and anion vacancies' 0.5 eV; those tests had no larger supercell and no relaxation in the hybrid."}, "notes": ["Charges from +2 to −2 were calculated, in a supercell of 48 atoms whose images lie 9.9 Å apart. There, at one mean-value k-point, away from Γ, VASP relaxed 28 defect structures with PBEsol, and then, with r²SCAN+rVV10, the best at each charge that the defect held. A relaxation stops, often at its first step in the second functional, once it is predicted to gain under 4 meV more in the first or 8 meV in the second, and that gain is counted. One that runs out of steps may have up to 50 meV left. The size correction (after Kumagai and Oba) uses a static permittivity of 17 to 22 by axis.", "An electron that might trap itself beside it wasn't sought. Only the nearest neighbours are listed, so longer bonds may be left out.", "The remaining notes are on the crystal's structure and ground state.", "A real form can lie above another if it is made at high pressure or temperature. DFT can also misrank two forms, as r²SCAN puts rutile above anatase, and hcp Co above bcc."], "caution": "Some of these results are doubtful; see the notes after them.", "values": {"host_band_gap_eV": 1.37, "stable_charges": [0, -2], "transition_levels": [{"charges": "0/-2", "above_valence_band_eV": 1.31, "below_conduction_band_eV": 0.06}]}, "structure": {"cell": {"a": 10.957, "b": 3.798, "c": 4.547}, "sites": [["Ge", "4c", 0.1242, 0.25, 0.1164], ["Se", "4c", 0.3518, 0.25, 0.9896]], "relaxed_in": "r²SCAN+rVV10", "starting_structure": "a measured one from the Crystallography Open Database"}, "ground_state": {"method": "r²SCAN+rVV10", "program": "our DFT code", "energy_above_hull_meV_per_atom": 29, "magnetic_order": "none"}, "notes_on_the_results": {"notes": ["VASP then relaxed the perfect cell and four of the defect's structures in HSE06, on the same lattice but without dispersion forces. The perfect cell's atoms moved by up to 0.01 Å, which gained 0.02 eV, and the defect's structures were given the same moves beforehand. The valence-band top is the perfect cell's highest level, moved by r²SCAN's step from its k-point to the true top. The gap of 1.37 eV is HSE06's by our DFT code on r²SCAN's structure, plus the 0.01 eV by which relaxing widened it at the cell's k-point.", "With r²SCAN+rVV10, VASP also relaxed the states that are stable or nearly so in a larger supercell, of 96 atoms whose images lie 14.2 Å apart, and corrected them likewise. That changed their energies by +0.12 eV at 0, +0.11 eV at −1 and +0.15 eV at −2. HSE06 wasn't run in that cell, and its energies at those charges are given the same changes.", "As the Fermi level rises through the gap, the defect's charge goes from 0 to −2. (0/−2) lies 1.31 eV above the valence-band top and 0.06 eV below the conduction-band bottom. It takes more than one electron at once (negative U), and there the charge −1 lies 0.22 eV higher. No positive state was found to be stable in the gap.", "Counting from the valence-band top, the study from r²SCAN+rVV10's energies, in HSE06's gap of 1.36 eV on r²SCAN's structure, has (0/−2) at 1.23 eV.", "At a charge of 0, it has 3 Ge at 1.96 to 2.03 Å, where Se had 3 Ge at 2.55 Å, and lies 0.6 Å off the site. At a charge of −2, it has 2 Ge at 1.83 Å, where Se had 3 Ge at 2.55 Å, and lies 0.9 Å off the site, and 2 Ge atoms have moved 0.8 to 1.1 Å off their sites.", "The defect's own relaxation in HSE06 gained 0.04 eV at +2, 0.02 eV at 0, 0.02 eV at −1 and 0.03 eV at −2.", "The following capture's numbers are only for information, and aren't settled, since one of its two states isn't counted as stable. At a charge of −2 the defect can capture a hole from the valence-band top, which frees 1.09 eV. The atoms then move, by 8.4 amu^½ Å in mass-weighted distance, and give 0.40 eV to phonons, so the emission peaks at 0.69 eV. By the forces that set off that motion, the phonons' mean energy is 15 meV, and so the Huang–Rhys factor is 26. That makes the band 0.18 eV wide at half its height in the cold, and 0.34 eV at 300 K. The two states' parabolas cross 0.30 eV up, which is the classical barrier to capture without light. Any error in HSE06's gap passes into these energies. This capture is at the level (−1/−2), 1.09 eV above the valence-band top and 0.28 eV below the conduction-band bottom. That isn't among the levels above, since the state at a charge of −1 misses being stable by 0.22 eV where it comes nearest. In that state, with one unpaired electron and 44% of the atoms' spin on one Ge, it has 2 Ge at 1.83 Å, where Se had 3 Ge at 2.55 Å, and lies 0.8 Å off the site, and 2 Ge atoms have moved 0.6 to 0.7 Å off their sites.", "At a charge of −2 at least one starting structure didn't settle, or rearranged the whole cell, and is left out. That near the conduction-band bottom, and at so high a charge, (0/−2) may not lie in the gap at all, given the error of the correction for the cell's size.", "The remaining notes are on the crystal's structure and ground state.", "The crystal lies 29 meV per atom above another structure of this formula, one from Alexandria in space group R-3m.", "At its size, the gap in r²SCAN+rVV10 is typically 20 to 40% too narrow, by our tests, and can be under half the real one."]}, "run_times": {"this_property": ["Our DFT code, r²SCAN single point, 2 runs (8 atoms): 8 s (60 k-points) and 13 s (210 k-points) on 4 vCPUs (AMD EPYC).", "Our DFT code, r²SCAN single point with band energies, 3 runs (8 atoms): from 5 s (120 k-points, bands at 4 k-points) to 14 s (60 k-points, bands at 84 k-points) on 4 vCPUs (AMD EPYC), summing to 28 s.", "Our DFT code, HSE06 single point with band energies (8 atoms, 108 k-points, bands at 6 k-points): 1.9 min on 16 vCPUs (AMD EPYC).", "Our DFT code, r²SCAN DFPT Γ-point phonons, permittivity and Born charges with their ground state (8 atoms, 120 k-points, 576-point k-mesh for the density and further k-points of its own for the field's response): 93 s on 16 vCPUs (AMD EPYC).", "pydefect, finite-size charge corrections, 35 runs: 2 to 3 s each on 4 vCPUs, summing to 84 s.", "Its runs, timed or not, include those on the perfect crystal, and the semilocal search for the defect's structures."]}}